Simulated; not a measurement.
{"formula": "Sr6Au(CN2)2N3", "space_group": "P2_12_12", "property": "refractive index and optical absorption", "method": {"name": "r²SCAN by independent particles, moved to HSE06's gap, without excitons, local fields, phonons or spin–orbit coupling", "program": "dft", "known_error": "In our tests on 54 crystals with direct gaps over 1.2 eV, it missed the refractive index measured below the gap by 3% on average, while Abbe numbers were about a quarter too high, and absorption near the edge was often only half the measured."}, "notes": ["Local fields, which are strong in a molecule or a molecular ion, would lower the index most along its bonds, and can halve the birefringence. If p, d or f levels of Au form a band edge, spin–orbit coupling mixes them, which can brighten a weak or forbidden transition, though not one that parity forbids, and can shrink the spread between polarisations.", "The onsets share the error of HSE06's gap. In our tests on 150 semiconductors to which it gave 1 to 4 eV, HSE06 missed the measured gap by 0.3 eV on average, and was up to about 1 eV too narrow in ionic ones.", "Coordinates of k are in the reciprocal axes of the conventional cell.", "The remaining notes are on the crystal's structure and ground state.", "The gap in r²SCAN is typically 20 to 30% too narrow, by our tests."], "caution": "Some of these results are doubtful; see the notes after them.", "values": {"refractive_index_at_long_wavelengths": 2.22, "electronic_permittivity": 4.95, "refractive_index_at_589_nm": 2.44, "refractive_index_at_589_nm_by_polarisation": {"along a": 2.77, "along b": 2.25, "along c": 2.26}, "birefringence_at_long_wavelengths": 0.309, "birefringence_at_589_nm": 0.52, "abbe_number": null, "onset_of_direct_absorption_at_1_per_μm_eV": 2.49, "onset_above_band_gap_eV": 0.61, "onset_of_direct_absorption_at_10_per_μm_eV": 2.58, "direct_absorption_at_589_nm_per_μm": 0.78, "efficiency_of_an_ideal_solar_cell_0.5_μm_thick_by_direct_absorption_percent": 15.1}, "structure": {"cell": {"a": 10.068, "b": 14.694, "c": 3.837}, "sites": [["Sr", "4c", 0.0675, 0.3897, 0.4634], ["Sr", "4c", 0.1094, 0.8296, 0.984], ["Sr", "4c", 0.2414, 0.5523, 0.9587], ["Au", "2a", 0, 0, 0.5144], ["C", "4c", 0.2216, 0.2136, 0.661], ["N", "2b", 0, 0.5, 0.9547], ["N", "4c", 0.1253, 0.2377, 0.8349], ["N", "4c", 0.1746, 0.6899, 0.4848], ["N", "4c", 0.1874, 0.9375, 0.5153]], "relaxed_in": "r²SCAN", "starting_structure": "a guess, made by putting other elements into another crystal's structure, and relaxing or resizing it with learned potentials"}, "ground_state": {"method": "r²SCAN", "program": "dft", "energy_above_hull_meV_per_atom": 0, "magnetic_order": "none"}, "notes_on_the_results": {"notes": ["Every transition is moved up by 0.60 eV, which makes the least direct gap 1.90 eV, as in HSE06. The band gap in HSE06 is 1.87 eV, and without phonons nothing is absorbed between the two.", "The transition across r²SCAN's least direct gap, at the zone-boundary point k = (0, 0, 0.5), is forbidden or nearly so: its Kane energy 2|p|²/m is under 0.01 eV. The first transition at that point whose mean Kane energy is 1 eV or more lies 0.69 eV higher.", "Direct absorption that is under 1 per μm, but can still matter in a thick piece, begins at the least direct gap of 1.90 eV.", "Some polarisation reaches 1 per μm at 2.04 eV, and at 2.56 eV all of them do, a spread of 0.52 eV. By axis, it is first reached at 2.04 eV along a, 2.49 eV along b and 2.56 eV along c. In between, the strongest absorption falls back to 1.2 per μm, at 2.46 eV.", "Up to 9 eV, the mean ε₂, smoothed by 0.1 eV, has peaks of 2.5 at 3.3 eV, 4.4 at 4.4 eV, 4.5 at 5.3 eV and 6.7 at 6.4 eV.", "Light of 589 nm lies above the direct gap, so the index there is the real part of a complex one, which we haven't tested and which can change fast with the wavelength. The mean index rises by 0.4615 from 656 to 486 nm, for an Abbe number of 3.1, which doesn't count, since the crystal absorbs at or near those wavelengths.", "Sunlight (AM1.5G) offers 17.6 mA/cm² above the band gap of 1.87 eV, of which a film 500 nm thick on a mirror, with no reflection at its front, absorbs 10.5. With only the radiative loss of a perfect absorber with that gap, a film's efficiency would be 15.1%.", "Spin–orbit coupling, which is left out, narrows the least direct gap by 0.06 eV, and may move the onsets by as much."]}, "run_times": {"this_property": ["HSE06 single point with band energies (32 atoms, 32 k-points, bands at 4 k-points): 58 s on 32 vCPUs (AMD EPYC).", "r²SCAN single point with independent-particle optics (32 atoms, 36 k-points, 18-point k-mesh for the optics, 295 bands, k·p interpolation between the k-points): 4.6 min on 4 vCPUs (AMD EPYC).", "r²SCAN single point with independent-particle optics (32 atoms, 36 k-points, 1 k-point for the optics, 103 empty bands): 2.0 min on 4 vCPUs (AMD EPYC).", "Together these used 58 vCPU-minutes."]}}